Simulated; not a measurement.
{"formula": "C10H10O3", "space_group": "P-1", "property": "orbital make-up of the electronic states", "method": {"name": "r²SCAN+rVV10, with Löwdin's projections of the states", "program": "our DFT code", "known_error": "In our tests on 61 crystals, our DFT code and VASP agreed within 0.05 eV on a centre and 1 point on a share nine times in ten, but another choice of orbitals often changes a share by 10 to 60% of itself, and typically moves a centre by 0.1 eV, or by 0.3 for an early metal's d and 0.7 for a metal's p."}, "notes": ["Our DFT code projects the states on free atoms' orbitals, made orthogonal by Löwdin's method, and our own script averages over energy, so counts and shares are approximate.", "A shell's centre is the mean energy of the middle 80% of its filled states, over all its element's atoms, and its marks are the means around their 10% and 90% points. Its count includes its share of the bonds, so a formally empty shell has one too.", "Energies are from the valence-band top, and states are counted down to −12 eV. A shell may have gaps between its marks, so its centre is a mean and needn't be a level. Weight in a distant band can pull a mark far out, and the centre too.", "The shares of the highest filled and the lowest empty state are means over any states that are degenerate with them. Those within 0.3 eV can differ, since a flatter band nearby can outweigh that state.", "The rest of the states lies in shells that aren't named, such as most elements' outer s, or in no orbital, as between the atoms.", "The remaining notes are on the crystal's structure and ground state.", "In a crystal of molecules, the gap in r²SCAN+rVV10 was typically 35 to 45% narrower than by G₀W₀ in our tests."], "caution": "Some of these results are doubtful; see the notes after them.", "values": {"filled_shells": {"C 2p": {"electrons_per_atom": 2.7, "centre_eV": -5.33, "lower_mark_eV": -9.7, "upper_mark_eV": -1.5}, "H 1s": {"electrons_per_atom": 0.7, "centre_eV": -6.2, "lower_mark_eV": -10.4, "upper_mark_eV": -3.4}, "O 2p": {"electrons_per_atom": 4.5, "centre_eV": -4.7, "lower_mark_eV": -8.9, "upper_mark_eV": -1.7}}, "shares_within_0.3_eV_of_the_valence_band_top_percent": {"C 2p": 78, "O 2p": 19, "H 1s": 2, "the rest": 1}, "shares_within_0.3_eV_of_the_conduction_band_bottom_percent": {"C 2p": 80, "O 2p": 16, "H 1s": 1, "the rest": 3}, "shares_of_the_highest_filled_state_percent": {"C 2p": 80, "O 2p": 18, "H 1s": 1, "the rest": 1}, "shares_of_the_lowest_empty_state_percent": {"C 2p": 80, "O 2p": 15, "H 1s": 1, "the rest": 3}}, "structure": {"cell": {"a": 4.683, "b": 8.117, "c": 11.481, "alpha": 110.32, "beta": 91.41, "gamma": 96.2}, "sites": [["C", "2i", 0.0166, 0.0231, 0.2556], ["C", "2i", 0.0728, 0.1023, 0.6898], ["C", "2i", 0.1361, 0.9868, 0.854], ["C", "2i", 0.2432, 0.5031, 0.14], ["C", "2i", 0.2595, 0.1577, 0.3048], ["C", "2i", 0.3038, 0.232, 0.7412], ["C", "2i", 0.3255, 0.6762, 0.5521], ["C", "2i", 0.3653, 0.1156, 0.9066], ["C", "2i", 0.4278, 0.1887, 0.409], ["C", "2i", 0.4514, 0.2394, 0.8507], ["H", "2i", 0.0434, 0.8973, 0.3929], ["H", "2i", 0.0626, 0.4192, 0.0791], ["H", "2i", 0.0702, 0.8909, 0.8977], ["H", "2i", 0.0961, 0.4901, 0.587], ["H", "2i", 0.18, 0.5587, 0.2353], ["H", "2i", 0.3119, 0.2421, 0.2507], ["H", "2i", 0.3674, 0.3265, 0.6966], ["H", "2i", 0.3915, 0.1123, 0.4693], ["H", "2i", 0.4235, 0.4271, 0.1376], ["H", "2i", 0.482, 0.1252, 0.9919], ["O", "2i", 0.1713, 0.6535, 0.4568], ["O", "2i", 0.2732, 0.58, 0.6231], ["O", "2i", 0.3227, 0.6398, 0.0909]], "relaxed_in": "r²SCAN+rVV10", "starting_structure": "a measured one from the Crystallography Open Database"}, "ground_state": {"method": "r²SCAN+rVV10", "program": "our DFT code", "energy_above_hull_meV_per_atom": 195, "magnetic_order": "none"}, "notes_on_the_results": {"notes": ["What a shell has below the lowest energy that is counted, as in the 2s bands of N, O and F, is left out, so its count can be short. That limit may run through a band here, so the marks and centres of H 1s may depend on it.", "The remaining notes are on the crystal's structure and ground state.", "Its volume ends 9% smaller than in the measured structure from which it began. The calculation leaves out thermal and zero-point expansion."]}, "run_times": {"this_property": ["Our DFT code, r²SCAN+rVV10 single point with density of states (46 atoms, 72 k-points, 576-point k-mesh for the density of states): 2.2 min on 16 vCPUs (Intel Xeon)."]}}